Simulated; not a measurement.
{"formula": "La2Zr2O7", "space_group": "Cmc2_1", "property": "surface energy and band edges", "of": {"face": "(1 0 0)", "termination": "La2Zr2O7, with La2Zr2O7 at 2.04 Å beneath it as cut"}, "method": {"name": "r²SCAN on a slab, with HSE06 for the band edges that are marked so", "program": "dft", "known_error": "In our tests on ten faces, ionisation energies were on average 0.4 eV off in HSE06 and 0.8 in r²SCAN, and up to 1.1 and 1.7 too low (MgO), and seven faces' affinities 0.3 and 0.4 eV off on average, and up to 0.9 and 1.2; the surface energy is untested."}, "notes": ["Those differ slightly, which adds to the error of any difference between the runs, and can by itself fail a check.", "The band edges are the crystal's own, and leave out the face's states in the gap.", "The cut breaks 12.5 La–O (2.49 to 2.88 Å) and 5.0 Zr–O (2.06 to 2.08 Å) bonds per nm², for the two new faces together.", "The slab is bare and stoichiometric. A learned potential (PET-OMat) chose its cut and starting positions, from which r²SCAN relaxed it, with its middle held. A reconstruction may have been missed.", "The remaining notes are on the crystal's structure and ground state.", "The gap in r²SCAN is typically 20 to 30% too narrow, by our tests."], "caution": "Some of these results are doubtful; see the notes after them.", "structure": {"cell": {"a": 4.087, "b": 27.558, "c": 5.79}, "sites": [["La", "4a", 0, 0.0566, 0], ["La", "4a", 0, 0.2161, 0.4416], ["Zr", "4a", 0, 0.3423, 0.4534], ["Zr", "4a", 0, 0.4461, 0.9679], ["O", "4a", 0, 0.0415, 0.4389], ["O", "4a", 0, 0.1483, 0.9399], ["O", "4a", 0, 0.2849, 0.6849], ["O", "4a", 0, 0.2898, 0.195], ["O", "4a", 0, 0.3901, 0.7405], ["O", "4a", 0, 0.4114, 0.2746], ["O", "4a", 0, 0.4861, 0.6374]], "relaxed_in": "r²SCAN", "starting_structure": "a guess, made by putting other elements into another crystal's structure, and relaxing or resizing it with learned potentials", "slab": {"atoms": 198, "thickness_A": 18.4, "surface_cell": {"a": 5.79, "b": 27.56, "gamma": 90.0}}}, "values": {"surface_energy_J_per_m2": 1.14, "ionisation_energy_eV": 5.41, "electron_affinity_eV": 1.15, "ionisation_energy_hse06_eV": 6.07, "electron_affinity_hse06_eV": 0.73, "gap_at_face_eV": 3.97, "filled_surface_states_above_valence_top_eV": 0.29, "tensile_surface_stress_averaged_over_directions_N_per_m": 1.2, "outer_atoms_move_out_from_slab_middle_A": {"La": {"least": -0.28, "greatest": -0.12}, "Zr": {"least": -0.19, "greatest": -0.08}, "O": {"least": -0.32, "greatest": 0.56}}}, "ground_state": {"method": "r²SCAN", "program": "dft", "energy_above_hull_meV_per_atom": 70, "magnetic_order": "none"}, "notes_on_the_results": {"notes": ["Relaxed in a learned potential, the crystal itself gains a little by distorting, which may have lowered this surface energy by up to 0.06 J/m².", "The remaining notes are on the crystal's structure and ground state.", "The crystal lies 70 meV per atom above another structure of this formula, a measured one (COD 2002248) in space group Fd-3m."]}, "run_times": {"this_property": ["The learned potential PET-OMat, first guess at the structure, which DFT may not use (22 atoms): 10 s on 4 vCPUs (AMD EPYC).", "The learned potential PET-OMat, screening and relaxations of candidate slabs, 6 runs: from 12 s (at most 128 atoms) to 11 min (at most 128 atoms, 12 faces) on 16 vCPUs, summing to 22 min.", "r²SCAN relaxation in a fixed cell (22 atoms, 12 k-points, cell with vacuum, 9 steps): 44 s on 4 vCPUs (AMD EPYC).", "r²SCAN relaxation in a fixed cell, 3 runs (cell with vacuum): from 30 s (44 atoms, 12 k-points, 7 steps) to 5.5 min (198 atoms, 3 k-points, 9 steps) on 16 vCPUs (AMD EPYC), summing to 8.9 min.", "r²SCAN single point, 5 runs (22 atoms): from 18 s (9 k-points, cell with vacuum) to 42 s (60 k-points) on 4 vCPUs (AMD EPYC), summing to 2.5 min.", "r²SCAN single point, 5 runs: from 21 s (44 atoms, 20 k-points, cell with vacuum) to 11 min (110 atoms, 42 k-points, cell with vacuum) on 16 vCPUs (AMD EPYC), summing to 17 min.", "r²SCAN single point with band energies (44 atoms, 20 k-points, bands at 33 k-points, cell with vacuum): 52 s on 16 vCPUs (AMD EPYC).", "r²SCAN single point with band energies (22 atoms, 36 k-points, bands at 1 k-point): 15 s on 4 vCPUs (AMD EPYC).", "HSE06 single point (22 atoms, 36 k-points): 23 s on 16 vCPUs (AMD EPYC).", "HSE06 single point (22 atoms, 9 k-points, cell with vacuum): 2.1 min on 16 vCPUs (AMD EPYC).", "r²SCAN single point, 5 runs: from 37 s (132 atoms, 3 k-points, cell with vacuum) to 4.1 min (66 atoms, 56 k-points, cell with vacuum) on 16 vCPUs (AMD EPYC), summing to 9.8 min.", "r²SCAN single point (22 atoms, 50 k-points): 32 s on 4 vCPUs (AMD EPYC).", "r²SCAN single point with band energies (198 atoms, 4 k-points, bands at 13 k-points, cell with vacuum): 7.6 min on 16 vCPUs (AMD EPYC).", "HSE06 single point (132 atoms, 3 k-points, cell with vacuum): 6.5 min on 16 vCPUs (AMD EPYC).", "Together these used 20 vCPU-hours.", "These runs were for 4 cuts of its faces together."]}}